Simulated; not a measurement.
{"material": "amorphous Ho₀.₉Hf₀.₁O₁.₅₅ on GaN", "family": "amorphous insulators on GaN and silicon carbide", "design": {"channel": "GaN", "host": "Ho", "guest": "Hf", "share": 0.1, "nitrogen": 0}, "what": "band alignment of amorphous Ho₀.₉Hf₀.₁O₁.₅₅ on GaN(0001)", "method": "The line-up is the mean of 10 stacks in r²SCAN, and the insulator's edges are the median of 6 vibrating cells in dielectric-dependent PBE0. All were quenched with the learned potential PET-MAD. The channel's edges are HSE06's, with spin–orbit coupling. The code is our DFT code, but for the channel's lattice and spin–orbit shift and the permittivity, which are VASP's. The interfaces are abrupt, with no interlayer. A stack has a gap if r²SCAN gives it over 0.3 eV at its one k-point. The others are averaged in, and the barriers are unsound if they are the majority. The optical permittivity is from r²SCAN in VASP.", "check_against_measurements": {"summary": "Barriers for holes were compared with 18 photoemission values from three groups, mostly of simple oxides on GaN. A change of insulator within one group's values was 0.63 eV off, against 1.03 eV for predicting no change, but among the metal oxides alone it was hardly better than predicting no change. Barriers for electrons failed the same check (1.6 eV off, no better than no change), and oxynitrides, the interface's own dipole and the other properties are unchecked.", "properties": {"barrier for holes": {"bar": "missed, with an error in a change of 0.63 eV, where 0.5 was allowed and predicting no change gives 1.03", "least_change_taken_as_resolved": "0.65 eV"}}, "failed": {"barrier for electrons": "an error in a change of 1.63 eV, against a bar of 0.50 and 1.60 for predicting no change"}}, "known_limit": "Against 12 measured cases on GaN and SiC, ten of this method's conduction edges were within about 0.8 eV, as often high as low. MgO's was about 3 eV too low, and that of an oxide of Al and Ti 1.5 eV too high. So a change in the barrier for electrons between insulators was no better than predicting none. Where our DFT code holds a lanthanide's 4f shell in the core, it uses pslibrary's PAW files with an added f projector. That projector was set by agreement with VASP, so a repeat in VASP isn't wholly independent.", "caveats": ["The learned potential treated Ho as Y. DFT has Ho with its 4f shell in the core, so the edges leave out any 4f levels.", "By our own rule, a cell is partly crystallised if its cations' strongest Bragg peak is over half a perfect crystal's. Glassy ones have 0.15 to 0.4 of it, and some lie between.", "The hybrid's gaps of these glasses can miss those of real films by about 2 eV either way. Silica's is 9.9 eV against a measured 8.9 (Afanas'ev and Stesmans, 2000), and MgO's barriers on GaN are 2.3 eV for holes and 0.1 for electrons, against a measured 1.2 and 2.8 (Supardan and colleagues, 2019)."], "percent_of_stacks_with_a_gap": 100.0, "channel_gap_ev": 3.154, "values": {"electron_barrier_ev": 1.096, "hole_barrier_ev": 1.315, "insulator_gap_ev": 5.565, "density_g_cm3": 8.48, "optical_permittivity": 3.798}, "standard_errors_of_sampling": {"electron_barrier_ev": 0.105, "hole_barrier_ev": 0.104, "insulator_gap_ev": 0.038, "density_g_cm3": 0.059, "optical_permittivity": 0.028}, "partly_crystallised_but_counted_with_the_rest": {"stacks": "3 of 10", "cells_of_the_glass": "2 of 6"}, "definitions": "The barrier for holes is the channel's valence edge less the insulator's, and that for electrons is the insulator's conduction edge less the channel's. By our own rule, the glass's valence edge passes over one filled level for every 20 anions, which in oxides usually puts it 0.2 to 0.7 eV under the highest, and with nitrogen can put it further. Its conduction edge passes over up to as many empty levels that are spread over fewer than ten atoms.", "run_times": ["r²SCAN and HSE06 on the channel's crystal in our DFT code (4 atoms): 11 s on 16 vCPUs (Intel Xeon).", "melt, quench and vibrations of the glass with PET-MAD, 6 runs (97 atoms): 1,953 to 2,037 s each on 4 vCPUs (AMD EPYC).", "r²SCAN relaxation of the glass in our DFT code, 6 runs (97 atoms): 180 to 1,011 s each on 16 vCPUs (Intel Xeon).", "levels of the glass in our DFT code, once with HSE06 and twice with dielectric-dependent PBE0, 6 runs (97 atoms): 402 to 570 s each on 16 vCPUs (Intel Xeon).", "melt and quench of the insulator on the channel with PET-MAD, 10 runs (279 atoms): 588 to 1,548 s each on 16 vCPUs (AMD EPYC, Intel Xeon).", "r²SCAN relaxation of the stack in our DFT code, 10 runs (369 atoms): 468 to 1,016 s each on 16 vCPUs (Intel Xeon)."]}